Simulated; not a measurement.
{"formula": "Ca3Co2O6", "space_group": "C2/c", "property": "phonon spectrum", "method": {"name": "harmonic phonons by finite displacements in r²SCAN+U", "program": "Our DFT code for the forces and phonopy 4.13 for the interpolation, with our own scripts for the force constants and sums", "known_error": "In our tests of r²SCAN, 11 of 136 crystals with a measured structure had an imaginary mode, and in 7 crystals whose lowest mode was at 20i to 73i cm⁻¹, VASP's lay within 9 cm⁻¹ of it."}, "notes": ["The force constants are from frozen waves at 6 distinct wavevectors, on a superlattice that is at least 12 Å across.", "The LO–TO splitting is from Born charges and ε∞ found by perturbation theory in our DFT code with PBEsol+U, on the crystal as relaxed in PBEsol+U, with a U of 3.32 eV on Co, so the longitudinal modes and the highest frequency are less sure than the rest.", "The zone's boundary is listed only where a wave doubles the cell.", "The dispersion's lines are in the reciprocal axes of the conventional cell, and run from Γ up to the wave that doubles the primitive cell. A point with * is interpolated, which is least sure for the lowest branches, and can make a real mode imaginary. At ζ = 0 the longitudinal modes have their shift for that direction.", "A negative frequency is an imaginary one.", "Wavevectors q are in the reciprocal axes of the conventional cell.", "The remaining notes are on the crystal's structure and ground state.", "In our tests on oxides, the gap in r²SCAN with a U missed measured ones by 0.5 eV on average, and was about as often too wide as too narrow.", "r²SCAN+U can choose the wrong magnetic order, or give one to a crystal that really has none.", "With a U, an order of the d orbitals can distort a crystal far more than it really does."], "caution": "Some of these results are doubtful; see the notes after them.", "values": {"has_imaginary_modes": true, "most_imaginary_frequency_cm-1": -63, "most_imaginary_at": "q = (1, 0, 0)", "highest_frequency_cm-1": 662, "optical_frequencies_at_gamma_cm-1": [53, 123, 150, 168, 183, 183, 185, 187, 190, 191, 193, 204, 206, 206, 215, 221, 226, 229, 239, 244, 246, 251, 253, 253, 264, 277, 279, 280, 282, 301, 306, 314, 323, 324, 334, 337, 352, 397, 397, 401, 403, 416, 417, 430, 437, 442, 448, 450, 452, 514, 537, 540, 540, 548, 550, 553, 578, 582, 586, 586, 596, 625, 657], "frequencies_at_zone_boundary_cm-1": {"q = (1, 0, 0)": [-63, 18, 116, 138, 141, 146, 156, 156, 163, 170, 173, 176, 188, 203, 206, 212, 217, 220, 221, 226, 227, 228, 246, 248, 249, 258, 264, 271, 278, 279, 287, 293, 302, 302, 303, 309, 324, 328, 331, 369, 369, 398, 407, 413, 414, 420, 427, 440, 449, 456, 463, 484, 521, 521, 528, 543, 546, 550, 577, 577, 595, 602, 620, 622, 644, 661], "q = (1/2, 1/2, 0)": [44, 65, 100, 106, 123, 131, 164, 170, 178, 181, 182, 189, 199, 200, 203, 205, 209, 214, 218, 219, 221, 222, 241, 243, 247, 250, 259, 264, 273, 277, 293, 296, 308, 308, 312, 319, 344, 344, 355, 369, 374, 380, 412, 412, 416, 416, 436, 437, 446, 447, 470, 472, 521, 523, 536, 542, 554, 556, 571, 576, 580, 581, 625, 634, 644, 645], "q = (1, 0, 1/2)": [74, 74, 146, 146, 159, 159, 166, 166, 173, 173, 180, 180, 188, 188, 197, 197, 212, 212, 220, 220, 234, 234, 244, 244, 251, 251, 255, 255, 262, 262, 275, 275, 285, 285, 323, 323, 340, 340, 364, 364, 378, 378, 411, 411, 416, 416, 441, 441, 443, 443, 462, 462, 523, 523, 527, 527, 540, 540, 601, 601, 605, 605, 625, 625, 642, 642], "q = (1/2, 1/2, 1/2)": [79, 94, 114, 135, 138, 145, 154, 158, 163, 165, 176, 190, 200, 201, 202, 206, 218, 219, 221, 225, 227, 232, 236, 236, 253, 256, 261, 267, 278, 286, 286, 296, 297, 304, 311, 315, 324, 328, 334, 353, 380, 397, 405, 414, 414, 415, 433, 440, 450, 454, 460, 480, 517, 527, 530, 540, 544, 559, 579, 582, 584, 590, 621, 625, 644, 662], "q = (0, 0, 1/2)": [98, 98, 106, 106, 137, 137, 164, 164, 177, 177, 190, 190, 201, 201, 205, 205, 215, 215, 221, 221, 223, 223, 228, 228, 249, 249, 252, 252, 281, 281, 286, 286, 306, 306, 323, 323, 345, 345, 364, 364, 380, 380, 408, 408, 419, 419, 436, 436, 450, 450, 469, 469, 522, 522, 543, 543, 550, 550, 573, 573, 582, 582, 626, 626, 644, 644]}, "dispersion_cm-1": {"(ζ, 0, 0)": {"ζ = 0": [0, 0, 0, 53, 132, 150, 168, 183, 183, 186, 190, 191, 193, 195, 204, 206, 206, 215, 221, 225, 229, 239, 246, 249, 253, 253, 255, 264, 277, 279, 280, 282, 301, 306, 323, 324, 329, 334, 352, 382, 397, 397, 403, 403, 416, 417, 430, 442, 445, 448, 449, 489, 514, 537, 540, 544, 548, 550, 567, 578, 582, 586, 596, 622, 625, 657], "ζ = 1/2*": [20, 63, 80, 93, 143, 161, 162, 167, 169, 174, 183, 187, 191, 194, 203, 205, 209, 212, 221, 222, 227, 234, 238, 245, 247, 251, 255, 261, 277, 280, 286, 293, 295, 309, 311, 324, 346, 351, 360, 361, 374, 380, 406, 412, 422, 423, 428, 436, 444, 449, 458, 489, 517, 529, 529, 543, 552, 557, 568, 574, 579, 604, 615, 623, 645, 649], "ζ = 1": [-63, 18, 116, 138, 141, 146, 156, 156, 163, 170, 173, 176, 188, 203, 206, 212, 217, 220, 221, 226, 227, 228, 246, 248, 249, 258, 264, 271, 278, 279, 287, 293, 302, 302, 303, 309, 324, 328, 331, 369, 369, 398, 407, 413, 414, 420, 427, 440, 449, 456, 463, 484, 521, 521, 528, 543, 546, 550, 577, 577, 595, 602, 620, 622, 644, 661]}, "(0, ζ, 0)": {"ζ = 0": [0, 0, 0, 53, 123, 150, 168, 183, 183, 185, 187, 190, 191, 193, 204, 206, 206, 218, 221, 225, 229, 239, 244, 251, 251, 253, 264, 270, 277, 280, 282, 300, 306, 314, 323, 324, 334, 337, 345, 360, 397, 397, 401, 405, 416, 417, 430, 437, 442, 449, 452, 472, 514, 538, 540, 548, 550, 553, 556, 582, 584, 586, 586, 625, 643, 657], "ζ = 1/2*": [-37, 66, 86, 92, 130, 155, 160, 163, 167, 174, 182, 186, 193, 195, 203, 209, 211, 215, 216, 223, 235, 238, 240, 251, 252, 258, 260, 270, 272, 277, 294, 294, 304, 309, 310, 318, 330, 335, 345, 364, 375, 396, 401, 409, 419, 424, 428, 434, 448, 452, 461, 474, 518, 526, 534, 547, 548, 552, 566, 574, 590, 595, 608, 625, 646, 657], "ζ = 1": [-63, 18, 116, 138, 141, 146, 156, 156, 163, 170, 173, 176, 188, 203, 206, 212, 217, 220, 221, 226, 227, 228, 246, 248, 249, 258, 264, 271, 278, 279, 287, 293, 302, 302, 303, 309, 324, 328, 331, 369, 369, 398, 407, 413, 414, 420, 427, 440, 449, 456, 463, 484, 521, 521, 528, 543, 546, 550, 577, 577, 595, 602, 620, 622, 644, 661]}, "(0, 0, ζ)": {"ζ = 0": [0, 0, 0, 53, 144, 150, 168, 183, 183, 185, 189, 191, 191, 193, 204, 206, 208, 215, 221, 225, 229, 239, 246, 249, 253, 253, 264, 270, 277, 279, 280, 282, 301, 306, 323, 324, 334, 335, 352, 377, 397, 397, 403, 405, 416, 418, 430, 442, 448, 449, 451, 472, 514, 537, 540, 548, 550, 553, 555, 578, 582, 586, 596, 625, 629, 657], "ζ = 1/4*": [50, 62, 78, 95, 136, 140, 167, 173, 179, 183, 191, 192, 196, 197, 201, 207, 212, 215, 219, 229, 229, 234, 235, 241, 243, 252, 258, 269, 271, 278, 284, 290, 295, 309, 315, 331, 337, 344, 360, 371, 384, 386, 405, 409, 414, 428, 432, 436, 447, 450, 461, 472, 515, 531, 541, 545, 549, 553, 566, 574, 580, 587, 609, 630, 631, 654], "ζ = 1/2": [98, 98, 106, 106, 137, 137, 164, 164, 177, 177, 190, 190, 201, 201, 205, 205, 215, 215, 221, 221, 223, 223, 228, 228, 249, 249, 252, 252, 281, 281, 286, 286, 306, 306, 323, 323, 345, 345, 364, 364, 380, 380, 408, 408, 419, 419, 436, 436, 450, 450, 469, 469, 522, 522, 543, 543, 550, 550, 573, 573, 582, 582, 626, 626, 644, 644]}}, "density_of_states": {"bin_width_cm-1": 40, "percent_of_modes": [0, 2, 3, 5, 11, 14, 11, 8, 6, 4, 9, 6, 2, 8, 6, 4, 3], "percent_imaginary": 0.2}, "mean_frequency_cm-1": null, "zero_point_energy_meV_per_atom": null, "vibrational_entropy_J_per_K_mol_atoms": null, "isochoric_heat_capacity_J_per_K_mol_atoms": null}, "structure": {"cell": {"a": 8.659, "b": 9.025, "c": 6.297, "beta": 93.5}, "sites": [["Ca", "4e", 0, 0.1214, 0.25], ["Ca", "8f", 0.1809, 0.4363, 0.3822], ["Co", "4c", 0.25, 0.25, 0], ["Co", "4e", 0, 0.7567, 0.25], ["O", "8f", 0.0617, 0.3507, 0.0436], ["O", "8f", 0.1235, 0.085, 0.9117], ["O", "8f", 0.219, 0.3132, 0.7107]], "relaxed_in": "r²SCAN+U (U = 2.3 eV on Co)", "starting_structure": "a calculated one from the Materials Project"}, "ground_state": {"method": "r²SCAN+U", "program": "our DFT code", "energy_above_hull_meV_per_atom": 30, "magnetic_order": "antiferromagnetic", "kind_of_order_is_decided_in_this_method": false}, "notes_on_the_results": {"notes": ["There are imaginary modes at 1 of the 6 wavevectors that were calculated. The lowest calculated mode is 63i cm⁻¹ at the zone-boundary point q = (1, 0, 0). It has 61% of its kinetic energy on O, 25% on Co and 15% on Ca. O moves furthest. So the crystal would distort at 0 K, unless zero-point motion prevents it. Heat can make such a structure stable, which harmonic phonons can't show.", "The optical frequencies at Γ are without the shift of the longitudinal modes, which takes none above the highest.", "The sums over the modes don't count as values, since they need every mode to be real. With every imaginary mode, which is 0.2% of all, taken as a real one of the same size, the sums over the zone give a mean frequency of 338 cm⁻¹, a zero-point energy of 62.8 meV per atom, and at 298 K an entropy of 19.0 and a heat capacity of 19.7 J/(K·mol of atoms). The lowest gap in the spectrum runs from 494 to 514 cm⁻¹.", "The forces are those of its calculated antiferromagnetic order at 0 K.", "Its d or f orbitals are ordered, and how its modes split depends on which of their states the search found.", "The remaining notes are on the crystal's structure and ground state.", "The crystal's relaxation began in space group R-3c with 22 atoms in the primitive cell, and didn't keep that symmetry."]}, "run_times": {"this_property": ["Our DFT code, r²SCAN+U single point, 161 runs (spin-polarised): from 75 s (44 atoms, 64 k-points) to 11 min (88 atoms, 32 k-points) on 16 vCPUs, summing to 16 h.", "Our DFT code, PBEsol+U single point, 4 runs (44 atoms, spin-polarised): from 19 s (24 k-points) to 46 s (96 k-points) on 16 vCPUs, summing to 2.0 min.", "Our DFT code, PBEsol+U search for the lowest filling of the orbitals (44 atoms, 6 k-points, spin-polarised, light settings): 10 min on 4 vCPUs (AMD EPYC).", "Our DFT code, PBEsol+U relaxation, 2 runs (44 atoms, spin-polarised): 30 s (40 k-points, 2 steps) and 58 s (24 k-points, 6 steps) on 16 vCPUs (AMD EPYC).", "Our DFT code, PBEsol+U single point with band energies, 2 runs (44 atoms, 90 k-points, spin-polarised): 45 s (bands at 20 k-points) and 2.9 min (bands at 103 k-points) on 16 vCPUs (AMD EPYC).", "Our DFT code, PBEsol+U DFPT permittivity and Born charges with their ground state (44 atoms, 54 k-points, 96-point k-mesh for the field's response in a reduced basis, spin-polarised): 18 min on 32 vCPUs (AMD EPYC).", "phonopy, phonon spectrum and thermal properties from given force constants (22 atoms): 8 s on 4 vCPUs (AMD EPYC).", "phonopy, phonon density of states from given force constants (22 atoms): 3 s on 4 vCPUs (AMD EPYC).", "phonopy, phonon dispersion from given force constants (22 atoms): 2 s on 4 vCPUs (AMD EPYC).", "Together these used 267 vCPU-hours."]}}